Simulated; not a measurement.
{"formula": "Y2Hf4In3N3", "space_group": "C2/c", "property": "orbital make-up of the electronic states", "method": {"name": "r²SCAN, with Löwdin's projections of the states", "program": "our DFT code", "known_error": "In our tests on 61 crystals, our DFT code and VASP agreed within 0.05 eV on a centre and 1 point on a share nine times in ten, but another choice of orbitals often changes a share by 10 to 60% of itself, and typically moves a centre by 0.1 eV, or by 0.3 for an early metal's d and 0.7 for a metal's p."}, "notes": ["Our DFT code projects the states on free atoms' orbitals, made orthogonal by Löwdin's method, and our own script averages over energy, so counts and shares are approximate.", "A shell's centre is the mean energy of the middle 80% of its filled states, over all its element's atoms, and its marks are the means around their 10% and 90% points. Its count includes its share of the bonds, so a formally empty shell has one too.", "What a shell has below the lowest energy that is counted, as in the 2s bands of N, O and F, is left out, so its count can be short.", "Energies are from the Fermi level, and states are counted down to −12 eV, or −17 for In 5s. A shell may have gaps between its marks, so its centre is a mean and needn't be a level. Weight in a distant band can pull a mark far out, and the centre too.", "Densities of states are of both spins, and are converged to about 5%, except beside narrow peaks and in dips. Those at the Fermi level are averaged over about 0.1 eV, so beside a steep edge they take in its tail.", "The rest of the states lies in shells that aren't named, such as most elements' outer s, or in no orbital, as between the atoms. Most metals' empty p shells aren't projected on, so their neighbours' counts and shares take in part of that weight.", "The d shell of Y is wide enough to take in part of the neighbours' states, so its weight in the filled states and at the Fermi level can be too high.", "These states are calculated without spin–orbit coupling, which would split Hf 5d and In 5p."], "structure": {"cell": {"a": 10.117, "b": 5.84, "c": 14.993, "beta": 103.06}, "sites": [["Y", "8f", 0.0467, 0.0806, 0.9], ["Hf", "8f", 0.1086, 0.4073, 0.0768], ["Hf", "8f", 0.229, 0.4209, 0.4232], ["In", "4e", 0, 0.4948, 0.25], ["In", "8f", 0.2116, 0.1273, 0.2515], ["N", "4c", 0.25, 0.25, 0], ["N", "8f", 0.0865, 0.2591, 0.5]], "relaxed_in": "r²SCAN", "starting_structure": "a calculated one from the Open Quantum Materials Database"}, "values": {"filled_shells": {"Y 4d": {"electrons_per_atom": 1.9, "centre_eV": -2.67, "lower_mark_eV": -6.1, "upper_mark_eV": -0.5}, "Hf 5d": {"electrons_per_atom": 2.7, "centre_eV": -3.01, "lower_mark_eV": -6.1, "upper_mark_eV": -0.6}, "In 5s": {"electrons_per_atom": 1.1, "centre_eV": -6.2, "lower_mark_eV": -8.8, "upper_mark_eV": -2.9}, "In 5p": {"electrons_per_atom": 2.3, "centre_eV": -2.98, "lower_mark_eV": -7.0, "upper_mark_eV": -1.2}, "N 2p": {"electrons_per_atom": 4.0, "centre_eV": -5.3, "lower_mark_eV": -6.4, "upper_mark_eV": -4.1}}, "states_at_the_fermi_level_per_eV_per_atom": 0.31, "mean_states_per_eV_per_atom_in_ranges_from_the_fermi_level": {"−1.5 to 0 eV": 0.33, "−0.3 to 0 eV": 0.27, "0 to 0.3 eV": 0.37, "0 to 1.5 eV": 0.45}, "shares_at_the_fermi_level_percent": {"Hf 5d": 49, "Y 4d": 24, "In 5p": 13, "N 2p": 4, "In 5s": 3, "the rest": 6}, "states_at_the_fermi_level_per_eV_per_atom_of_its_element": {"Y 4d": 0.45, "Hf 5d": 0.46, "In 5s": 0.035, "In 5p": 0.16, "N 2p": 0.053}}, "ground_state": {"method": "r²SCAN", "program": "our DFT code", "energy_above_hull_meV_per_atom": 60, "magnetic_order": "none"}, "notes_on_the_results": {"notes": ["Within 1.5 eV of the Fermi level the density of states, per eV and atom and averaged over about 0.1 eV, is highest (0.66) at the lower end of that range. Within 1.5 eV of the Fermi level it is lowest (0.27) at −0.20 eV."]}, "run_times": {"this_property": ["Our DFT code, r²SCAN single point with density of states (24 atoms, 7×7×7 k-mesh, 13×13×13 k-mesh for the density of states): 15 min on 16 vCPUs (Intel Xeon)."]}}